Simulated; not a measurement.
{"formula": "PtNb8S20", "space_group": "C2/m", "property": "magnetic moments under pressure", "method": {"name": "r²SCAN+rVV10, from cells of slightly less and more volume with the shape and atoms relaxed, at 0 K", "program": "dft", "known_error": "In our tests of r²SCAN on three strongly magnetic metals, the net moment's fall with pressure was within 12% of the measured one in two of them, but three times too small in YFe₂, and in 29 crystals whose d ln m/d ln V was 1 or more, another meta-GGA found no magnetic order in half, and typically differed by a factor of two in the rest."}, "notes": ["Its molecules, chains or layers are only weakly bound to one another, so the modulus, and any slope per GPa, is rough.", "The values leave out spin–orbit coupling."], "caution": "The crystal's structure or ground state is in some doubt; see the notes after the results.", "structure": {"cell": {"a": 19.456, "b": 3.333, "c": 18.596, "beta": 107.38}, "sites": [["Pt", "2a", 0, 0, 0], ["Nb", "4i", 0.1726, 0, 0.8101], ["Nb", "4i", 0.2267, 0, 0.2789], ["Nb", "4i", 0.3468, 0, 0.558], ["Nb", "4i", 0.4207, 0, 0.0937], ["S", "4i", 0.0189, 0, 0.1306], ["S", "4i", 0.0528, 0, 0.3939], ["S", "4i", 0.0959, 0, 0.5092], ["S", "4i", 0.1212, 0, 0.0081], ["S", "4i", 0.1734, 0, 0.6772], ["S", "4i", 0.245, 0, 0.4281], ["S", "4i", 0.3028, 0, 0.825], ["S", "4i", 0.2929, 0, 0.0874], ["S", "4i", 0.3614, 0, 0.6988], ["S", "4i", 0.427, 0, 0.2294]], "relaxed_in": "r²SCAN+rVV10", "starting_structure": "a guess, made by putting other elements into another crystal's structure, and relaxing or resizing it with learned potentials"}, "values": {"log_moment_slope_with_log_volume": 1.56, "hydrostatic_bulk_modulus_GPa": 34.2}, "ground_state": {"method": "r²SCAN+rVV10", "program": "dft", "energy_above_hull_meV_per_atom": 0, "magnetic_order": "antiferromagnetic", "kind_of_order_is_decided_in_this_method": false}, "notes_on_the_results": {"notes": ["With 2% less and more volume (steps of 0.02 in ln V), and the shape and atoms relaxed, in the same magnetic order, the pressure changes by +0.77 and −0.60 GPa, which is a bulk modulus of 34.2 GPa. Each 1% of volume changes a by 0.49%, b by 0.12% and c by 0.23%, and the angles too.", "The integral of the spin density's size, which is 0.08 μB per atom, changes by −3.40% when squeezed and by +2.85% when stretched, so d ln m/d ln V is 1.56.", "The remaining notes are on the crystal's structure and ground state.", "The magnetic order is undecided, since the lowest states are too close to rank with confidence. DFT often gives a metal weak moments that the real one lacks, so this one's may not be real."]}, "run_times": {"this_property": ["r²SCAN+rVV10 relaxation in a fixed cell, 9 runs (58 atoms, 135 k-points, spin-polarised): from 5.4 min (4 steps) to 14 min (6 steps) on 16 vCPUs (AMD EPYC), summing to 77 min."]}}